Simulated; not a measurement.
{"formula": "SrMgIn2Ga", "space_group": "I-4m2", "property": "plasma frequency and Fermi velocity", "method": {"name": "r²SCAN", "program": "The DFT code and BoltzTraP2 26.3.1", "known_error": "In our tests on 28 metals, its plasma frequencies missed the measured ones by 13% in the median and were mostly too high, most of all in the magnets Fe and FeSn, at 1.7 and 2.6 times the measured."}, "notes": ["BoltzTraP2 interpolated the bands from 153 irreducible k-points. The sums over the Fermi surface are at 300 K, without spin–orbit coupling. The plasma frequency is Drude's, unscreened. All electrons are taken to have one mean free path λ, which isn't calculated. Correlations that make electrons heavier are left out."], "values": {"plasma_frequency_eV": 4.36, "rms_fermi_velocity_1e5_m_per_s": 8.94, "resistivity_times_mean_free_path_1e-16_ohm_m2": 24.1, "lowest_plasma_frequency_eV": 3.01, "highest_plasma_frequency_eV": 4.89, "resistivity_times_mean_free_path_along_best_axis_1e-16_ohm_m2": 19.4, "resistivity_times_mean_free_path_along_worst_axis_1e-16_ohm_m2": 46.8}, "structure": {"cell": {"a": 4.59, "c": 12.422}, "sites": [["Sr", "2a", 0, 0, 0], ["Mg", "2c", 0, 0.5, 0.25], ["In", "4e", 0, 0, 0.3854], ["Ga", "2d", 0, 0.5, 0.75]], "relaxed_in": "r²SCAN", "starting_structure": "a calculated one from the Alexandria database"}, "ground_state": {"method": "r²SCAN", "program": "dft", "energy_above_hull_meV_per_atom": 49, "magnetic_order": "none"}, "notes_on_the_results": {"notes": ["The plasma frequency is 4.89 eV in the ab plane and 3.01 along c, with a root mean square of 4.36. On their own k-mesh, these sums have 0.24 states per eV and atom at the Fermi level.", "The resistivity times λ is 19.4 × 10⁻¹⁶ Ω m² in the ab plane and 46.8 along c, with a harmonic mean of 24.1."]}, "run_times": {"this_property": ["r²SCAN single point with band energies, 3 runs (5 atoms, 400 k-points): from 13 s (bands at 65 k-points) to 27 s (bands at 320 k-points) on 4 vCPUs (AMD EPYC), summing to 61 s.", "BoltzTraP2, band interpolation and Boltzmann transport, 2 runs (5 atoms, 3 bands): 9 s (65 irreducible k-points) and 9 s (153 irreducible k-points) on 4 vCPUs (AMD EPYC).", "Together these used 5.3 vCPU-minutes."]}}